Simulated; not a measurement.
{"series": "Ions by the loss of Me from MoMeₙ, in the gas", "what_changes": "the number of Me ligands, n", "about": "These values are gathered from the members' own records, and the series may have further members that aren't given here. A pair of members is compared in the methods that have both. The methods disagree on it if two put it in opposite orders, each by more than any stated margin, and it's otherwise too close to tell if one is within that margin. Signs are counted likewise. A percentage is null where the mean size is within the margin. Agreement between methods doesn't show that they're right.", "quantities": [{"quantity": "the threshold at 0 K of dissociative attachment, with the electron on what is lost, in eV", "methods_and_checks": ["A threshold is the least energy that an electron has to bring for the parts at rest, with no barrier or resonance calculated, and a negative one means that the step gives out energy. Single points in PySCF, in a triple-zeta basis with diffuse functions (quadruple zeta for CCSD(T)), on ωB97X-D3(BJ) structures, with a shared spin–orbit shift and, unless the value is vertical, zero-point energy. A member may never have been made. Each ion has the lowest form that any start reached. Other isomers weren't searched for, and may lie lower. Thresholds of attachment aren't checked against measurements."], "members": [{"member": "e⁻ + MoMe → Mo + CH3⁻", "ωB97M-V": 2.02, "PBE0-D3(BJ)": 2.12, "r²SCAN-D4": 2.07, "B2GP-PLYP-D3(BJ)": 2.15, "CCSD(T)": 1.98}, {"member": "e⁻ + MoMe2 → MoMe + CH3⁻", "ωB97M-V": 2.3, "PBE0-D3(BJ)": 2.36, "r²SCAN-D4": 2.33, "B2GP-PLYP-D3(BJ)": 2.37, "CCSD(T)": 2.25}, {"member": "e⁻ + MoMe3 → MoMe2 + CH3⁻", "ωB97M-V": 2.45, "PBE0-D3(BJ)": 2.52, "r²SCAN-D4": 2.51, "B2GP-PLYP-D3(BJ)": 2.53, "CCSD(T)": 2.43}, {"member": "e⁻ + MoMe5 → MoMe4 + CH3⁻", "ωB97M-V": 1.17, "PBE0-D3(BJ)": 1.27, "r²SCAN-D4": 1.27, "B2GP-PLYP-D3(BJ)": 1.39, "CCSD(T)": 1.34}, {"member": "e⁻ + MoMe6 → MoMe5 + CH3⁻", "ωB97M-V": 0.86, "PBE0-D3(BJ)": 0.91, "r²SCAN-D4": 0.94, "B2GP-PLYP-D3(BJ)": 1.1, "CCSD(T)": 1.04}], "agreement": {"margin": 0.05, "all methods": {"on_each_member's_sign": {"agree": 5, "disagree": 0}, "on_each_pair's_order": {"agree": 10, "disagree": 0}}, "PBE0-D3(BJ) against ωB97M-V": {"on_each_member's_sign": {"agree": 5, "disagree": 0}, "on_each_pair's_order": {"agree": 10, "disagree": 0}, "mean_difference": 0.076, "mean_absolute_difference_as_percent_of_the_mean_size": 4.3, "mean_absolute_difference_in_changes_between_members_as_percent_of_their_mean_size": 3.2}, "r²SCAN-D4 against ωB97M-V": {"on_each_member's_sign": {"agree": 5, "disagree": 0}, "on_each_pair's_order": {"agree": 10, "disagree": 0}, "mean_difference": 0.064, "mean_absolute_difference_as_percent_of_the_mean_size": 3.6, "mean_absolute_difference_in_changes_between_members_as_percent_of_their_mean_size": 3.9}, "B2GP-PLYP-D3(BJ) against ωB97M-V": {"on_each_member's_sign": {"agree": 5, "disagree": 0}, "on_each_pair's_order": {"agree": 10, "disagree": 0}, "mean_difference": 0.148, "mean_absolute_difference_as_percent_of_the_mean_size": 8.4, "mean_absolute_difference_in_changes_between_members_as_percent_of_their_mean_size": 11.1}, "CCSD(T) against ωB97M-V": {"on_each_member's_sign": {"agree": 5, "disagree": 0}, "on_each_pair's_order": {"agree": 10, "disagree": 0}, "mean_difference": 0.048, "mean_absolute_difference_as_percent_of_the_mean_size": 5.2, "mean_absolute_difference_in_changes_between_members_as_percent_of_their_mean_size": 15.5}}}, {"quantity": "the threshold at 0 K of dissociative ionisation, in eV", "methods_and_checks": ["A threshold is the least energy that an electron has to bring for the parts at rest, with no barrier or resonance calculated, and a negative one means that the step gives out energy. Single points in PySCF, in a triple-zeta basis with diffuse functions (quadruple zeta for CCSD(T)), on ωB97X-D3(BJ) structures, with a shared spin–orbit shift and, unless the value is vertical, zero-point energy. A member may never have been made. Each ion has the lowest form that any start reached. Other isomers weren't searched for, and may lie lower. The check that follows covers only the members that are marked as within it. On 16 measured thresholds of dissociative ionisation (of halomethanes, three hydrides and three carbonyls), ωB97M-V is off by a mean of 0.25 eV (2.1%), which passes the limit of 3% that was set beforehand, as do its trends."], "members": [{"member": "e⁻ + MoMe → Mo⁺ + CH3 + 2 e⁻", "ωB97M-V": 8.99, "PBE0-D3(BJ)": 9.24, "r²SCAN-D4": 9.42, "B2GP-PLYP-D3(BJ)": 9.07, "CCSD(T)": 9.12}, {"member": "e⁻ + MoMe2 → MoMe⁺ + CH3 + 2 e⁻", "ωB97M-V": 9.51, "PBE0-D3(BJ)": 9.63, "r²SCAN-D4": 9.75, "B2GP-PLYP-D3(BJ)": 9.57, "CCSD(T)": 9.66}, {"member": "e⁻ + MoMe3 → MoMe2⁺ + CH3 + 2 e⁻", "ωB97M-V": 9.81, "PBE0-D3(BJ)": 9.85, "r²SCAN-D4": 9.91, "B2GP-PLYP-D3(BJ)": 9.86, "CCSD(T)": 9.97}, {"member": "e⁻ + MoMe6 → MoMe5⁺ (rearranged) + CH3 + 2 e⁻", "note": "MoMe5⁺ has 1 new Mo–H contact at a bonding distance (2.04 Å) and 1 new C–C contact at a bonding distance (1.53 Å). So this value isn't comparable with an intact ion's. ωB97M-V is 0.45 eV from CCSD(T) for this value, so the main value is unsure. CCSD(T) is unsure, since its triples move it by 0.71 eV for this value.", "ωB97M-V": 7.34, "PBE0-D3(BJ)": 7.23, "r²SCAN-D4": 7.35, "B2GP-PLYP-D3(BJ)": 7.68, "CCSD(T)": 7.79}], "agreement": {"margin": 0.05, "all methods": {"on_each_member's_sign": {"agree": 4, "disagree": 0}, "on_each_pair's_order": {"agree": 6, "disagree": 0}}, "PBE0-D3(BJ) against ωB97M-V": {"on_each_member's_sign": {"agree": 4, "disagree": 0}, "on_each_pair's_order": {"agree": 6, "disagree": 0}, "mean_difference": 0.075, "mean_absolute_difference_as_percent_of_the_mean_size": 1.5, "mean_absolute_difference_in_changes_between_members_as_percent_of_their_mean_size": 14.6}, "r²SCAN-D4 against ωB97M-V": {"on_each_member's_sign": {"agree": 4, "disagree": 0}, "on_each_pair's_order": {"agree": 6, "disagree": 0}, "mean_difference": 0.195, "mean_absolute_difference_as_percent_of_the_mean_size": 2.2, "mean_absolute_difference_in_changes_between_members_as_percent_of_their_mean_size": 17.7}, "B2GP-PLYP-D3(BJ) against ωB97M-V": {"on_each_member's_sign": {"agree": 4, "disagree": 0}, "on_each_pair's_order": {"agree": 6, "disagree": 0}, "mean_difference": 0.132, "mean_absolute_difference_as_percent_of_the_mean_size": 1.5, "mean_absolute_difference_in_changes_between_members_as_percent_of_their_mean_size": 11.2}, "CCSD(T) against ωB97M-V": {"on_each_member's_sign": {"agree": 4, "disagree": 0}, "on_each_pair's_order": {"agree": 6, "disagree": 0}, "mean_difference": 0.222, "mean_absolute_difference_as_percent_of_the_mean_size": 2.5, "mean_absolute_difference_in_changes_between_members_as_percent_of_their_mean_size": 12.2}}}, {"quantity": "the threshold at 0 K of dissociative attachment, with the electron on what remains, in eV", "methods_and_checks": ["A threshold is the least energy that an electron has to bring for the parts at rest, with no barrier or resonance calculated, and a negative one means that the step gives out energy. Single points in PySCF, in a triple-zeta basis with diffuse functions (quadruple zeta for CCSD(T)), on ωB97X-D3(BJ) structures, with a shared spin–orbit shift and, unless the value is vertical, zero-point energy. A member may never have been made. Each ion has the lowest form that any start reached. Other isomers weren't searched for, and may lie lower. Thresholds of attachment aren't checked against measurements."], "members": [{"member": "e⁻ + MoMe → Mo⁻ + CH3", "ωB97M-V": 1.46, "PBE0-D3(BJ)": 1.7, "r²SCAN-D4": 1.62, "B2GP-PLYP-D3(BJ)": 1.53, "CCSD(T)": 1.33}, {"member": "e⁻ + MoMe2 → MoMe⁻ + CH3", "note": "In the reference determinant of B2GP-PLYP-D3(BJ), MoMe⁻ is a mixture of spins (⟨S²⟩ is 6.60, against 6.00 for a pure quintet), which makes B2GP-PLYP-D3(BJ) less sure.", "ωB97M-V": 1.77, "PBE0-D3(BJ)": 1.93, "r²SCAN-D4": 1.85, "B2GP-PLYP-D3(BJ)": 1.87, "CCSD(T)": 1.67}, {"member": "e⁻ + MoMe3 → MoMe2⁻ + CH3", "note": "The methods disagree on the spin of MoMe2⁻: the quartet is lower in ωB97M-V, by up to 0.02 eV. The relaxed MoMe2⁻ is taken as the sextet in every method.", "ωB97M-V": 1.98, "PBE0-D3(BJ)": 1.98, "r²SCAN-D4": 2.02, "B2GP-PLYP-D3(BJ)": 2.01, "CCSD(T)": 1.83}, {"member": "e⁻ + MoMe6 → MoMe5⁻ + CH3", "ωB97M-V": -0.38, "PBE0-D3(BJ)": -0.23, "r²SCAN-D4": -0.16, "B2GP-PLYP-D3(BJ)": 0.02, "CCSD(T)": -0.1}], "agreement": {"margin": 0.05, "all methods": {"on_each_member's_sign": {"agree": 3, "disagree": 0, "too_close_to_tell": 1}, "on_each_pair's_order": {"agree": 5, "disagree": 0, "too_close_to_tell": 1}}, "PBE0-D3(BJ) against ωB97M-V": {"on_each_member's_sign": {"agree": 4, "disagree": 0}, "on_each_pair's_order": {"agree": 5, "disagree": 0, "too_close_to_tell": 1}, "mean_difference": 0.137, "mean_absolute_difference_as_percent_of_the_mean_size": 9.8, "mean_absolute_difference_in_changes_between_members_as_percent_of_their_mean_size": 9.9}, "r²SCAN-D4 against ωB97M-V": {"on_each_member's_sign": {"agree": 4, "disagree": 0}, "on_each_pair's_order": {"agree": 6, "disagree": 0}, "mean_difference": 0.125, "mean_absolute_difference_as_percent_of_the_mean_size": 8.9, "mean_absolute_difference_in_changes_between_members_as_percent_of_their_mean_size": 8.4}, "B2GP-PLYP-D3(BJ) against ωB97M-V": {"on_each_member's_sign": {"agree": 3, "disagree": 0, "too_close_to_tell": 1}, "on_each_pair's_order": {"agree": 6, "disagree": 0}, "mean_difference": 0.15, "mean_absolute_difference_as_percent_of_the_mean_size": 10.7, "mean_absolute_difference_in_changes_between_members_as_percent_of_their_mean_size": 15.4}, "CCSD(T) against ωB97M-V": {"on_each_member's_sign": {"agree": 4, "disagree": 0}, "on_each_pair's_order": {"agree": 6, "disagree": 0}, "mean_difference": -0.025, "mean_absolute_difference_as_percent_of_the_mean_size": 11.8, "mean_absolute_difference_in_changes_between_members_as_percent_of_their_mean_size": 17.9}}}]}